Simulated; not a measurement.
{"formula": "Mg11Rh4In9", "space_group": "Cmmm", "property": "orbital make-up of the electronic states", "method": {"name": "r²SCAN, with Löwdin's projections of the states", "program": "our DFT code", "known_error": "In our tests on 61 crystals, our DFT code and VASP agreed within 0.05 eV on a centre and 1 point on a share nine times in ten, but another choice of orbitals often changes a share by 10 to 60% of itself, and typically moves a centre by 0.1 eV, or by 0.3 for an early metal's d and 0.7 for a metal's p."}, "notes": ["Our DFT code projects the states on free atoms' orbitals, made orthogonal by Löwdin's method, and our own script averages over energy, so counts and shares are approximate.", "A shell's centre is the mean energy of the middle 80% of its filled states, over all its element's atoms, and its marks are the means around their 10% and 90% points. Its count includes its share of the bonds, so a formally empty shell has one too.", "Energies are from the Fermi level, and states are counted down to −12 eV, or −17 for In 5s and In 5p. A shell may have gaps between its marks, so its centre is a mean and needn't be a level. Weight in a distant band can pull a mark far out, and the centre too.", "Densities of states are of both spins, and are converged to about 5%, except beside narrow peaks and in dips. Those at the Fermi level are averaged over about 0.1 eV, so beside a steep edge they take in its tail.", "The rest of the states lies in shells that aren't named, such as most elements' outer s, or in no orbital, as between the atoms. Most metals' empty p shells aren't projected on, so their neighbours' counts and shares take in part of that weight.", "These states are calculated without spin–orbit coupling, which would split In 5p."], "values": {"filled_shells": {"Rh 4d": {"electrons_per_atom": 8.8, "centre_eV": -2.21, "lower_mark_eV": -3.4, "upper_mark_eV": -1.1}, "In 5s": {"electrons_per_atom": 1.4, "centre_eV": -5.66, "lower_mark_eV": -8.3, "upper_mark_eV": -1.6}, "In 5p": {"electrons_per_atom": 2.7, "centre_eV": -3.05, "lower_mark_eV": -6.5, "upper_mark_eV": -0.6}}, "states_at_the_fermi_level_per_eV_per_atom": 0.38, "mean_states_per_eV_per_atom_in_ranges_from_the_fermi_level": {"−1.5 to 0 eV": 0.42, "−0.3 to 0 eV": 0.4, "0 to 0.3 eV": 0.37, "0 to 1.5 eV": 0.35}, "shares_at_the_fermi_level_percent": {"In 5p": 47, "Rh 4d": 26, "In 5s": 9, "the rest": 17}, "states_at_the_fermi_level_per_eV_per_atom_of_its_element": {"Rh 4d": 0.6, "In 5s": 0.093, "In 5p": 0.48}}, "structure": {"cell": {"a": 13.771, "b": 20.528, "c": 3.388}, "sites": [["Mg", "2a", 0, 0, 0], ["Mg", "4g", 0.3118, 0, 0], ["Mg", "4i", 0, 0.1564, 0], ["Mg", "4i", 0, 0.3729, 0], ["Mg", "8p", 0.2522, 0.3298, 0], ["Rh", "8q", 0.1461, 0.4019, 0.5], ["In", "2c", 0.5, 0, 0.5], ["In", "8q", 0.1091, 0.2623, 0.5], ["In", "8q", 0.1496, 0.074, 0.5]], "relaxed_in": "r²SCAN", "starting_structure": "a calculated one from the Alexandria database"}, "ground_state": {"method": "r²SCAN", "program": "our DFT code", "energy_above_hull_meV_per_atom": 34, "magnetic_order": "none"}, "notes_on_the_results": {"notes": ["Within 1.5 eV of the Fermi level the density of states, per eV and atom and averaged over about 0.1 eV, is highest (0.81) at the lower end of that range. Within 1.5 eV of the Fermi level it is lowest (0.28) at +0.50 eV."]}, "run_times": {"this_property": ["Our DFT code, r²SCAN single point with density of states (24 atoms, 99 k-points, 684-point k-mesh for the density of states): 68 s on 16 vCPUs (AMD EPYC)."]}}